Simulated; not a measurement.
{"title": "Co-reactant's ligand exchange, on β-Si₃N₄(0001) with 6.0 NH₂ and 6.0 NH per nm²: first W(NtBu)₂(NMe₂)₂ binds at N–H and loses NMe₂ as HNMe₂; and in this step NH₃ replaces the grafted group's NMe₂ with NH₂, releasing HNMe₂", "sort": "co-reactant's ligand exchange", "process": "Steps of this sort occur in a co-reactant's half-cycle of atomic layer deposition. These molecules and this surface are one of many combinations that were calculated for comparison, and need not be a working process.", "equation": "N–W(NtBu)₂(NMe₂)* + NH₃ → N–W(NtBu)₂(NH₂)* + HNMe₂", "notation": "A star marks what is bound to the surface. The atoms before a grafted atom count the surface's hydrogens that its ligands have taken, and it may be bonded to more. NtBu is tert-butylimido and NMe₂ is dimethylamido.", "surface": "β-Si₃N₄(0001) with 6.0 NH₂ and 6.0 NH per nm², carrying the product of N–H* + W(NtBu)₂(NMe₂)₂ → N–W(NtBu)₂(NMe₂)* + HNMe₂. Its W atom is bonded to one NH of the face's own", "molecules": ["W(NtBu)₂(NMe₂)₂, bis(tert-butylimido)bis(dimethylamido)tungsten (BTBMW)", "NH₃, ammonia", "HNMe₂, dimethylamine"], "series": [{"series": "on several surfaces: first W(NtBu)₂(NMe₂)₂ binds at X–H and loses NMe₂ as HNMe₂; and in this step NH₃ replaces the grafted group's NMe₂ with NH₂, releasing HNMe₂", "what_changes": "the surface", "here": "β-Si₃N₄(0001) with 6.0 NH₂ and 6.0 NH per nm²"}, {"series": "on β-Si₃N₄(0001) with 6.0 NH₂ and 6.0 NH per nm²: first W(NtBu)₂(NMe₂)₂ binds at N–H and loses NMe₂ as HNMe₂; and in this step HY replaces the grafted group's NMe₂ with Y, releasing HNMe₂", "what_changes": "the molecule HY", "here": "NH₃"}, {"series": "on β-Si₃N₄(0001) with 6.0 NH₂ and 6.0 NH per nm²: first W(NtBu)₂(NMe₂)₂ binds at N–H and loses NMe₂ as HNMe₂; and in this step NH₃ replaces the grafted group's NMe₂ with NH₂, releasing HNMe₂, with or without a helper, whose own adsorption counts in energies from the gas", "what_changes": "the helping molecule", "here": "none"}], "method": {"slab": "The slab was cut from the bulk crystal, with five atomic planes. Its lowest layers are held at the bulk's places, and their cut bonds are capped with H. Its top was annealed with the learned potential PET-MAD-S 1.6, and r²SCAN+rVV10 then chose among several forms. The cell has r²SCAN+rVV10's own lattice constants. The crystal's own narrow channels run straight through the slab, to its held back. For this record DFT relaxed all but the 60 held atoms of the slab's 196 (WSi₄₅C₁₀H₆₈N₇₂), in a periodic cell of 13.16 by 13.16 Å at 120° (1.50 nm²) that is 27.5 Å high.", "dft": "Plane-wave PAW DFT in our DFT code, with a cutoff of 510 eV (around which the plane waves fade out), the Γ point alone, Gaussian smearing of 0.01 eV and a dipole correction. Each gas is one molecule in a box, at the same cutoff. Structures were converged on r²SCAN+rVV10's own forces, to 0.03 eV/Å unless a doubt says otherwise, by our optimiser, in which a learned potential only chooses the next point. Each energy is then a single point with a search for lower electronic states, magnetic ones included. The values in HSE06-D3(BJ), rev-vdW-DF2, RPBE and ωB97M-V are such single points on r²SCAN+rVV10's structures, and not those methods' own minima or saddles. RPBE has no dispersion term, so can put a state that dispersion binds, as it does a large adsorbed molecule, far too high.", "search": "Paths were searched with the potential PET-MAD (PET-MAD-S 1.6, learned from r²SCAN without spin), with D3(BJ) added. From 4 choices of reacting atoms it relaxed 206 poses with the bonds half made, tried to climb from 32 of them to saddles, and drove the bonds from 20 other starts, and found 40 paths, repeats included. The choices were of these sorts: at the grafted W, with the molecule's hydrogen going straight to the NMe₂; at the grafted W, with the molecule's proton passed on by an NH₂ bonded to one Si; at the grafted W, with the molecule's proton passed on by an NH bonded to two Si; at the grafted W, with the molecule's proton passed on by an NH bonded to one Si and one W. A second learned potential made 143 further searches for saddles and relaxed 200 poses of the adsorbed gas. 5 of the lowest paths were then tried in DFT. The record gives one that runs downhill from the gas if there is one, and otherwise the lowest, preferring those without side reactions. Each saddle has a negative curvature in DFT, and was followed down on both sides. A lower path, or another reaction altogether, may exist. Any barrier between the gas and the path's start wasn't searched for in DFT.", "zero_point_terms": "They are harmonic, from the vibrations of 19 atoms at and around the reacting bonds, with all the others held. Each is for r²SCAN+rVV10's own states, and needn't suit a method whose value is between others.", "warnings": "The optimiser's points go through the program's interface for dynamics, which can warn of a trajectory's energy whenever the search jumps to an unrelated structure. A real change of electronic state at a given structure shows against its single point, and is then listed as a doubt."}, "known_errors": ["This sort of step missed our check against measurements. Against 4 measured apparent activation energies, of silanes with silica's OH and of water with Al–CH₃, with zero-point terms added, r²SCAN+rVV10 was off by 0.27 eV on average (31% of their mean size), and too low in 2. On the same structures the error was 0.26 eV (30%) in HSE06-D3(BJ), 0.28 eV (33%) in rev-vdW-DF2, 0.48 eV (56%) in RPBE. Of 5 differences over 0.3 eV between those cases, r²SCAN+rVV10 had the right sign in 3, and was off by 0.45 eV (55%) on average. One reference was measured in supercritical CO₂, and one is our slope through two measured rates. No barrier of a metal precursor, or on a nitride, was checked. As a rough test of energies, one molecule's ligand exchanges in r²SCAN+rVV10 released this share of a whole cycle's measured heat, which includes the film's condensation: 72% for Al₂O₃.", "In 97 random steps of this kind, searched with one potential, a second search with twice the tries found a path more than 0.1 eV lower, or one with no barrier, in 16, where barriers averaged 0.9 eV. Three slower ones hadn't ended, and neither search can find a mechanism that wasn't among its routes.", "On our structures, mostly of non-metals, VASP's single points repeated 133 of r²SCAN+rVV10's barriers to 0.008 eV on average (1% of their mean size), and 159 reaction energies to 0.012 eV (1%). A finer k-mesh moved such values by under 0.01 eV on average (under 1%), and by 0.17 eV at most.", "Energies are electronic ones, extrapolated to no smearing, with no zero-point, thermal or entropy terms and no spin–orbit coupling. They hold for this slab and coverage, and the slab's size wasn't varied for this case."], "reacting_bonds": {"site_and_mechanism": "at the grafted W, with the molecule's proton passed on by an NH bonded to one Si and one W", "bonds_to_form": ["W159–N197", "H198–N143", "H148–N189"], "bonds_to_break": ["N197–H198", "N143–H148"], "bonds_free_to_break_or_stay": ["W159–N189"]}, "outcome": "Two saddles were found on the path.", "values": [{"quantity": "barrier", "definition": "The energy of saddle 2 less that of the path's start. It's the path's largest rise from a minimum to a later saddle.", "eV": {"r²SCAN+rVV10": 1.07, "HSE06-D3(BJ)": 1.04, "rev-vdW-DF2": 1.02, "RPBE": 0.94, "ωB97M-V": 1.13}, "agreement": "The slab's 4 methods with dispersion span 0.11 eV, or 10% of r²SCAN+rVV10's value.", "zero_point_term_to_add_eV": {"r²SCAN+rVV10": -0.14}}, {"quantity": "saddle's energy from the gas", "definition": "The energy of saddle 2 less that of the reactants apart. It's negative where the saddle lies below the gas's level.", "eV": {"r²SCAN+rVV10": 0.71, "HSE06-D3(BJ)": 0.77, "rev-vdW-DF2": 0.76, "RPBE": 1.37, "ωB97M-V": 0.86}, "agreement": "The slab's 4 methods with dispersion agree on the sign, and span 0.15 eV, or 21% of r²SCAN+rVV10's value. RPBE, without dispersion, has the same sign as r²SCAN+rVV10.", "zero_point_term_to_add_eV": {"r²SCAN+rVV10": -0.01}}, {"quantity": "reverse barrier", "definition": "The energy of saddle 2 less that of the path's end. It's the largest such rise on the way back from the path's end.", "eV": {"r²SCAN+rVV10": 0.85, "HSE06-D3(BJ)": 0.83, "rev-vdW-DF2": 0.77, "RPBE": 0.61, "ωB97M-V": 0.98}, "agreement": "The slab's 4 methods with dispersion span 0.21 eV, or 25% of r²SCAN+rVV10's value.", "zero_point_term_to_add_eV": {"r²SCAN+rVV10": -0.17}}, {"quantity": "largest rise", "definition": "Each method's own largest rise from one state to a later one, between the reactants and the products, among the states that it calculated. In r²SCAN+rVV10 it's from the path's start to saddle 2.", "eV": {"r²SCAN+rVV10": 1.07, "HSE06-D3(BJ)": 1.04, "rev-vdW-DF2": 1.02, "RPBE": 1.37, "ωB97M-V": 1.13}, "agreement": "The slab's 4 methods with dispersion span 0.11 eV, or 10% of r²SCAN+rVV10's value.", "zero_point_term_to_add_eV": {"r²SCAN+rVV10": -0.14}}, {"quantity": "adsorption energy", "definition": "The energy of the path's start less that of the reactants apart. It's negative where the gas binds, before it reacts. Only places near the reacting sites were searched.", "eV": {"r²SCAN+rVV10": -0.36, "HSE06-D3(BJ)": -0.27, "rev-vdW-DF2": -0.26, "RPBE": 0.42, "ωB97M-V": -0.27}, "agreement": "The slab's 4 methods with dispersion agree on the sign, and span 0.10 eV, or 28% of r²SCAN+rVV10's value. RPBE, without dispersion, has the opposite sign to r²SCAN+rVV10.", "zero_point_term_to_add_eV": {"r²SCAN+rVV10": 0.14}}, {"quantity": "reaction energy", "definition": "The energy of the products apart less that of the reactants apart. It's negative where the step releases energy. The surface after was relaxed from this path's end, and may not be in its lowest form.", "eV": {"r²SCAN+rVV10": 0.33, "HSE06-D3(BJ)": 0.31, "rev-vdW-DF2": 0.34, "RPBE": -0.06, "ωB97M-V": 0.34}, "agreement": "The slab's 4 methods with dispersion agree on the sign, and span 0.03 eV, or 9% of r²SCAN+rVV10's value. RPBE, without dispersion, has the opposite sign to r²SCAN+rVV10.", "zero_point_term_to_add_eV": {"r²SCAN+rVV10": 0.04}}, {"quantity": "reaction energy to the lowest product found", "definition": "The same equation's energy, to the lowest product of a separate search over sites and conformers, which a learned potential proposed and DFT relaxed. No path to that product was calculated. This case's series take this value. Its route or site, before it relaxed: at the grafted W, with the molecule's hydrogen going straight to the NMe₂. In it W159 is bonded to N178, N164, N197 and N143; N197 is bonded to H199, H200 and W159.", "eV": {"r²SCAN+rVV10": 0.25, "HSE06-D3(BJ)": 0.24, "rev-vdW-DF2": 0.25, "RPBE": -0.12, "ωB97M-V": 0.24}, "agreement": "The slab's 4 methods with dispersion agree on the sign, and span 0.01 eV, or 4% of r²SCAN+rVV10's value. RPBE, without dispersion, has the opposite sign to r²SCAN+rVV10."}, {"quantity": "reaction energy before anything leaves", "definition": "The energy of the path's end less that of the reactants apart.", "eV": {"r²SCAN+rVV10": -0.14, "HSE06-D3(BJ)": -0.06, "rev-vdW-DF2": -0.01, "RPBE": 0.75, "ωB97M-V": -0.11}, "agreement": "The slab's 4 methods with dispersion agree on the sign, and span 0.13 eV, or 93% of r²SCAN+rVV10's value. RPBE, without dispersion, has the opposite sign to r²SCAN+rVV10.", "zero_point_term_to_add_eV": {"r²SCAN+rVV10": 0.17}}, {"quantity": "desorption energy of what leaves", "definition": "The energy of the products apart less that of the path's end. It includes the surface's relaxation afterwards, and no barrier to it was searched for.", "eV": {"r²SCAN+rVV10": 0.47, "HSE06-D3(BJ)": 0.37, "rev-vdW-DF2": 0.34, "RPBE": -0.82, "ωB97M-V": 0.45}, "agreement": "The slab's 4 methods with dispersion agree on the sign, and span 0.13 eV, or 28% of r²SCAN+rVV10's value. RPBE, without dispersion, has the opposite sign to r²SCAN+rVV10.", "zero_point_term_to_add_eV": {"r²SCAN+rVV10": -0.13}}], "rate_constants": {"about": "log₁₀ of rates in s⁻¹ over one saddle at one site, by harmonic transition-state theory. Each takes its method's energies, and r²SCAN+rVV10's quantum vibrations of the atoms that the zero-point terms cover, with those under 50 cm⁻¹ raised to that. The spread is that of the methods with dispersion. It isn't the whole error, since tunnelling, other paths, anharmonic motion and the other atoms' entropy are left out. None is given where a barrier is too low for the theory, or from a molecule that the method binds by under 3kT. They haven't been checked against measurements, and aren't rates of growth or etching.", "tables": [{"of": "From the gas over saddle 2. It's for a free site and an ideal gas at 1 Torr, and holds while adsorbed molecules mostly desorb again. None is given where they would mostly fill the site.", "rates": [{"celsius": 100, "log10_per_second": {"r²SCAN+rVV10": -8.0, "HSE06-D3(BJ)": -8.8, "rev-vdW-DF2": -8.6, "RPBE": -16.8, "ωB97M-V": -10.0}, "spread_in_decades": 2.0}, {"celsius": 200, "log10_per_second": {"r²SCAN+rVV10": -6.1, "HSE06-D3(BJ)": -6.7, "rev-vdW-DF2": -6.6, "RPBE": -13.0, "ωB97M-V": -7.7}, "spread_in_decades": 1.6}, {"celsius": 300, "log10_per_second": {"r²SCAN+rVV10": -4.8, "HSE06-D3(BJ)": -5.3, "rev-vdW-DF2": -5.2, "RPBE": -10.6, "ωB97M-V": -6.1}, "spread_in_decades": 1.3}, {"celsius": 400, "log10_per_second": {"r²SCAN+rVV10": -3.9, "HSE06-D3(BJ)": -4.4, "rev-vdW-DF2": -4.3, "RPBE": -8.8, "ωB97M-V": -5.0}, "spread_in_decades": 1.1}]}, {"of": "From the path's start over saddle 2. The molecule can desorb instead, so this doesn't rank gases by how readily they react.", "rates": [{"celsius": 100, "log10_per_second": {"r²SCAN+rVV10": -0.1, "HSE06-D3(BJ)": 0.4, "rev-vdW-DF2": 0.6, "RPBE": null, "ωB97M-V": -0.9}, "spread_in_decades": 1.5}, {"celsius": 200, "log10_per_second": {"r²SCAN+rVV10": 2.6, "HSE06-D3(BJ)": 2.9, "rev-vdW-DF2": null, "RPBE": null, "ωB97M-V": 1.9}}, {"celsius": 300, "log10_per_second": {"r²SCAN+rVV10": 4.3, "HSE06-D3(BJ)": null, "rev-vdW-DF2": null, "RPBE": null, "ωB97M-V": null}}, {"celsius": 400, "log10_per_second": {"r²SCAN+rVV10": 5.6, "HSE06-D3(BJ)": null, "rev-vdW-DF2": null, "RPBE": null, "ωB97M-V": null}}]}, {"of": "Backwards from the path's end over saddle 2. The molecule can desorb instead, so this doesn't rank gases by how readily they react.", "rates": [{"celsius": 100, "log10_per_second": {"r²SCAN+rVV10": 3.4, "HSE06-D3(BJ)": 3.7, "rev-vdW-DF2": 4.5, "RPBE": null, "ωB97M-V": 1.7}, "spread_in_decades": 2.8}, {"celsius": 200, "log10_per_second": {"r²SCAN+rVV10": 5.3, "HSE06-D3(BJ)": 5.6, "rev-vdW-DF2": 6.3, "RPBE": null, "ωB97M-V": 4.1}, "spread_in_decades": 2.2}, {"celsius": 300, "log10_per_second": {"r²SCAN+rVV10": 6.6, "HSE06-D3(BJ)": 6.8, "rev-vdW-DF2": 7.4, "RPBE": null, "ωB97M-V": 5.6}, "spread_in_decades": 1.8}, {"celsius": 400, "log10_per_second": {"r²SCAN+rVV10": 7.6, "HSE06-D3(BJ)": 7.7, "rev-vdW-DF2": 8.2, "RPBE": null, "ωB97M-V": 6.7}, "spread_in_decades": 1.5}]}]}, "states": {"about": "All of these are r²SCAN+rVV10's, unless a key names another method. An atom's number is its place in the cell, and a bonded neighbour is any atom within about 1.3 times the sum of the covalent radii, which at a saddle can be a mere contact. Energies count from the surface before the step, with any arriving gas far away. An imaginary wavenumber is from DFT's curvature along a direction that the optimiser's model gave, so its size is a lower limit. Stiff vibrations are the harmonic ones above 1300 cm⁻¹, of the atoms around the reacting bonds alone. A slab's gap and edges are those of the whole thin slab at its k-points, surface states and underside included, so they aren't the material's own. Where a molecule has no bound empty level, its LUMO is a state of its box. The dipole is the whole cell's, and is positive where its positive end is on top.", "in_order": [{"state": "the surface before the step", "is": "a minimum", "lengths_Å": {"H148–N189": 3.57, "N143–H148": 1.03, "W159–N189": 1.96}, "bonded_neighbours_Å": {"N143": "H148 1.03, Si89 1.73, W159 1.97", "H148": "N143 1.03", "W159": "N178 1.75, N164 1.78, N189 1.96, N143 1.97", "N189": "C188 1.45, C190 1.45, W159 1.96"}, "bader_charges_e": {"N143": -1.74, "H148": 0.43, "W159": 2.51, "N189": -1.21}, "gap_eV": {"r²SCAN+rVV10": 3.56, "HSE06-D3(BJ)": 4.11}, "band_edges_from_the_vacuum_eV": {"r²SCAN+rVV10": {"highest_filled": -4.33, "lowest_empty": -0.76}, "HSE06-D3(BJ)": {"highest_filled": -4.92, "lowest_empty": -0.81}}, "dipole_e_Å": 0.69}, {"state": "the arriving gas", "is": "a molecule of NH₃", "lengths_Å": {"N197–H198": 1.01}, "stiff_vibrations_per_cm": [1669, 1671, 3472, 3592, 3593], "bonded_neighbours_Å": {"N197": "H199 1.01, H198 1.01, H200 1.01", "H198": "N197 1.01"}, "bader_charges_e": {"N197": -1.05, "H198": 0.35}, "homo_lumo_gap_eV": {"r²SCAN+rVV10": 6.23, "HSE06-D3(BJ)": 6.76}}, {"state": "the path's start", "is": "a minimum", "energy_eV": -0.36, "lengths_Å": {"W159–N197": 2.39, "H198–N143": 2.96, "H148–N189": 3.72, "N197–H198": 1.02, "N143–H148": 1.02, "W159–N189": 2.0}, "bonded_neighbours_Å": {"N143": "H148 1.02, Si89 1.72, W159 2.03", "H148": "N143 1.02", "W159": "N178 1.76, N164 1.79, N189 2.00, N143 2.03, N197 2.39", "N189": "C190 1.45, C188 1.45, W159 2.00", "N197": "H199 1.01, H198 1.02, H200 1.02, W159 2.39", "H198": "N197 1.02"}, "bader_charges_e": {"N143": -1.76, "H148": 0.4, "W159": 2.59, "N189": -1.19, "N197": -1.14, "H198": 0.4, "sum over the atoms from the gas": 0.04}, "gap_eV": {"r²SCAN+rVV10": 3.33, "HSE06-D3(BJ)": 4.09}, "dipole_e_Å": 0.58}, {"state": "saddle 1", "is": "a saddle", "energy_eV": 0.67, "lengths_Å": {"W159–N197": 2.22, "H198–N143": 1.24, "H148–N189": 3.46, "N197–H198": 1.33, "N143–H148": 1.02, "W159–N189": 2.01}, "angles_deg": {"H198–N197–W159": 75, "N189–W159–N197": 154, "N197–H198–N143": 143, "H148–N143–H198": 100, "N143–H148–N189": 55, "W159–N189–H148": 52}, "imaginary_wavenumber_per_cm": 1132, "bonded_neighbours_Å": {"N143": "H148 1.02, H198 1.24, Si89 1.74, W159 2.25", "H148": "N143 1.02", "W159": "N178 1.75, N164 1.77, N189 2.01, N197 2.22, N143 2.25", "N189": "C188 1.45, C190 1.45, W159 2.01", "N197": "H199 1.02, H200 1.02, H198 1.33, W159 2.22", "H198": "N143 1.24, N197 1.33"}, "bader_charges_e": {"N143": -1.7, "H148": 0.38, "W159": 2.55, "N189": -1.21, "N197": -1.31, "H198": 0.49}, "gap_eV": {"r²SCAN+rVV10": 3.24, "HSE06-D3(BJ)": 4.08}, "dipole_e_Å": 0.62}, {"state": "intermediate 1", "is": "a minimum", "energy_eV": 0.26, "lengths_Å": {"W159–N197": 2.04, "H198–N143": 1.03, "H148–N189": 2.78, "N197–H198": 2.52, "N143–H148": 1.02, "W159–N189": 2.06}}, {"state": "saddle 2", "is": "a saddle", "energy_eV": 0.71, "lengths_Å": {"W159–N197": 1.96, "H198–N143": 1.02, "H148–N189": 1.36, "N197–H198": 3.06, "N143–H148": 1.23, "W159–N189": 2.25}, "angles_deg": {"H198–N197–W159": 60, "N189–W159–N197": 153, "N197–H198–N143": 73, "H148–N143–H198": 111, "N143–H148–N189": 144, "W159–N189–H148": 74}, "imaginary_wavenumber_per_cm": 984, "bonded_neighbours_Å": {"N143": "H198 1.02, H148 1.23, Si89 1.74, W159 2.26", "H148": "N143 1.23, N189 1.36", "W159": "N178 1.76, N164 1.77, N197 1.96, N189 2.25, N143 2.26", "N189": "H148 1.36, C190 1.45, C188 1.45, W159 2.25", "N197": "H199 1.02, H200 1.02, W159 1.96", "H198": "N143 1.02"}, "bader_charges_e": {"N143": -1.7, "H148": 0.49, "W159": 2.55, "N189": -1.2, "N197": -1.34, "H198": 0.39}, "gap_eV": {"r²SCAN+rVV10": 3.5, "HSE06-D3(BJ)": 4.11}, "dipole_e_Å": 0.49}, {"state": "the path's end", "is": "a minimum", "energy_eV": -0.14, "lengths_Å": {"W159–N197": 1.96, "H198–N143": 1.02, "H148–N189": 1.02, "N197–H198": 2.93, "N143–H148": 2.43, "W159–N189": 2.4}, "bonded_neighbours_Å": {"N143": "H198 1.02, Si89 1.71, W159 2.04", "H148": "N189 1.02", "W159": "N178 1.77, N164 1.80, N197 1.96, N143 2.04, N189 2.40", "N189": "H148 1.02, C190 1.46, C188 1.47, W159 2.40", "N197": "H199 1.01, H200 1.02, W159 1.96", "H198": "N143 1.02"}, "bader_charges_e": {"N143": -1.76, "H148": 0.4, "W159": 2.58, "N189": -1.08, "N197": -1.29, "H198": 0.39}, "gap_eV": {"r²SCAN+rVV10": 3.54, "HSE06-D3(BJ)": 4.17}, "dipole_e_Å": 0.49}, {"state": "the surface after the step", "is": "a minimum", "lengths_Å": {"W159–N197": 1.95, "H198–N143": 1.03, "N197–H198": 3.41}, "stiff_vibrations_per_cm": [1554, 3295, 3489, 3585], "bonded_neighbours_Å": {"N143": "H198 1.03, Si89 1.73, W159 1.95", "W159": "N178 1.76, N164 1.78, N143 1.95, N197 1.95", "N197": "H199 1.01, H200 1.01, W159 1.95", "H198": "N143 1.03"}, "bader_charges_e": {"N143": -1.72, "W159": 2.54, "N197": -1.29, "H198": 0.42}, "gap_eV": {"r²SCAN+rVV10": 3.73, "HSE06-D3(BJ)": 4.29}, "band_edges_from_the_vacuum_eV": {"r²SCAN+rVV10": {"highest_filled": -4.58, "lowest_empty": -0.85}, "HSE06-D3(BJ)": {"highest_filled": -5.18, "lowest_empty": -0.89}}, "dipole_e_Å": 0.48}, {"state": "the leaving gas", "is": "a molecule of C₂H₇N", "lengths_Å": {"H148–N189": 1.01}, "bonded_neighbours_Å": {"H148": "N189 1.01", "N189": "H148 1.01, C188 1.45, C190 1.45"}, "bader_charges_e": {"H148": 0.34, "N189": -1.03}, "homo_lumo_gap_eV": {"r²SCAN+rVV10": 5.14, "HSE06-D3(BJ)": 5.59}}]}, "structures": {"about": "Positions in Å of the reacting groups and the atoms that hold them, with the vacuum along +z. The slab is periodic in its plane, so two bonded atoms may be printed a cell apart. The minima and saddles are r²SCAN+rVV10's.", "the path's start": "Si89 10.47 0.23 13.05; N143 10.96 1.07 14.47; H148 11.91 1.43 14.32; W159 10.42 1.34 16.41; N164 8.88 2.05 16.96; N178 11.80 1.52 17.50; C188 11.03 -1.51 16.88; N189 9.93 -0.57 16.76; C190 8.78 -1.02 17.51; H191 10.77 -2.48 16.45; H192 11.91 -1.13 16.37; H193 11.30 -1.65 17.94; H194 8.53 -2.06 17.27; H195 7.92 -0.40 17.29; H196 8.97 -0.98 18.60; N197 10.94 3.58 15.78; H198 11.83 3.77 15.31; H199 10.99 4.09 16.66; H200 10.22 4.05 15.23", "saddle 1": "Si89 10.48 0.21 13.03; N143 11.05 1.00 14.47; H148 12.07 0.91 14.48; W159 10.38 1.42 16.57; N164 8.89 2.11 17.22; N178 11.76 1.62 17.63; C188 11.05 -1.45 16.82; N189 9.94 -0.53 16.79; C190 8.83 -1.03 17.59; H191 10.80 -2.42 16.35; H192 11.91 -1.04 16.29; H193 11.38 -1.65 17.86; H194 8.58 -2.06 17.31; H195 7.95 -0.41 17.45; H196 9.08 -1.04 18.67; N197 10.81 3.25 15.39; H198 10.94 2.23 14.54; H199 11.71 3.69 15.53; H200 10.12 3.99 15.30", "saddle 2": "Si89 10.48 0.21 13.03; N143 11.09 0.86 14.53; H148 10.91 -0.01 15.39; W159 10.70 2.02 16.43; N164 9.07 2.28 17.08; N178 12.00 2.32 17.57; C188 12.01 -0.74 17.23; N189 10.76 -0.21 16.72; C190 9.63 -0.86 17.37; H191 12.03 -1.84 17.13; H192 12.85 -0.33 16.66; H193 12.18 -0.49 18.28; H194 9.68 -1.95 17.24; H195 8.69 -0.49 16.95; H196 9.60 -0.65 18.45; N197 10.88 3.65 15.35; H198 12.09 1.02 14.37; H199 11.77 4.09 15.11; H200 10.10 4.22 15.02", "the path's end": "Si89 10.48 0.22 13.05; N143 11.02 0.98 14.48; H148 9.76 -0.76 15.62; W159 10.56 1.82 16.28; N164 8.89 2.20 16.84; N178 11.85 1.68 17.47; C188 11.22 -1.29 16.91; N189 10.03 -0.50 16.57; C190 8.91 -0.86 17.45; H191 11.05 -2.36 16.71; H192 12.06 -0.93 16.33; H193 11.45 -1.14 17.96; H194 8.74 -1.95 17.46; H195 8.01 -0.34 17.13; H196 9.14 -0.54 18.47; N197 10.98 3.64 15.68; H198 12.00 1.26 14.31; H199 11.91 3.99 15.47; H200 10.27 4.25 15.28"}, "run_times": ["search for the lowest product with the learned potential PET-MAD and D3(BJ), 2 runs (200 to 206 atoms): 1,557 to 1,893 s each on 16 vCPUs (AMD EPYC).", "first guesses at the step's saddles with the learned potential PET-MAD and D3(BJ), 2 runs (200 to 206 atoms): 1,198 to 1,216 s each on 16 vCPUs (AMD EPYC).", "relaxations with a learned potential, and not DFT, 3 runs (190 to 200 atoms): 50 to 62 s each on one shared H100.", "checks of the proposed structures with the learned potential PET-MAD and D3(BJ), 3 runs (200 to 206 atoms): 172 to 836 s each on 8 vCPUs (AMD EPYC).", "r²SCAN+rVV10 relaxation in our DFT code, with the learned potential PET-MAD choosing the steps, 16 runs (159 to 200 atoms): 34 to 249 s each on 16 vCPUs (AMD EPYC, Intel Xeon).", "r²SCAN+rVV10 single point in our DFT code, with a search for lower electronic states, 21 runs (159 to 200 atoms): 48 to 464 s each on 16 vCPUs (AMD EPYC, Intel Xeon).", "r²SCAN+rVV10 relaxation of a molecule in our DFT code, with the learned potential PET-MAD choosing the steps (47 atoms): 173 s on 16 vCPUs (Intel Xeon).", "r²SCAN+rVV10 single point of a molecule in our DFT code, with a search for lower electronic states (47 atoms): 53 s on 16 vCPUs (AMD EPYC).", "search for the step's paths with the learned potential PET-MAD and D3(BJ) (200 atoms): 10,071 s on 16 vCPUs (AMD EPYC).", "searches for saddles and their ends with a learned potential, and not DFT, 3 runs (200 atoms): 23 to 514 s each on one shared H100.", "turning groups about their bonds, with no energies: 5 s on 4 vCPUs (Intel Xeon).", "r²SCAN+rVV10 relaxation of a molecule in our DFT code, with the learned potential PET-MAD choosing the steps, 3 runs (4 to 10 atoms): 14 to 46 s each on 8 vCPUs (AMD EPYC, Intel Xeon).", "r²SCAN+rVV10 single point of a molecule in our DFT code, with a search for lower electronic states, 3 runs (4 to 10 atoms): 14 to 39 s each on 8 vCPUs (AMD EPYC, Intel Xeon).", "r²SCAN+rVV10 search for saddles and their ends in our DFT code, with the learned potential PET-MAD choosing the steps (200 atoms): 2,640 s on 16 vCPUs (Intel Xeon).", "rev-vdW-DF2 single point in our DFT code, with a search for lower electronic states, 2 runs (190 to 196 atoms): 45 to 68 s each on 16 vCPUs (AMD EPYC, Intel Xeon).", "RPBE single point in our DFT code, with a search for lower electronic states, 2 runs (190 to 196 atoms): 42 to 57 s each on 16 vCPUs (AMD EPYC).", "HSE06-D3(BJ) single point in our DFT code, with a search for lower electronic states, 2 runs (190 to 196 atoms): 26 s each on one H100.", "ωB97M-V single point in our DFT code, with a search for lower electronic states, 2 runs (190 to 196 atoms): 28 to 29 s each on one H100.", "rev-vdW-DF2 single point of a molecule in our DFT code, with a search for lower electronic states, 2 runs (4 to 10 atoms): 11 to 22 s each on 8 vCPUs (AMD EPYC).", "RPBE single point of a molecule in our DFT code, with a search for lower electronic states, 2 runs (4 to 10 atoms): 7 to 13 s each on 8 vCPUs (AMD EPYC).", "HSE06-D3(BJ) single point of a molecule in our DFT code, with a search for lower electronic states, 2 runs (4 to 10 atoms): 15 to 27 s each on 8 vCPUs (AMD EPYC).", "ωB97M-V single point of a molecule in our DFT code, with a search for lower electronic states, 2 runs (4 to 10 atoms): 38 to 64 s each on 8 vCPUs (AMD EPYC).", "rev-vdW-DF2 single points on 5 structures in our DFT code, with a search for lower electronic states (200 atoms): 354 s on 16 vCPUs (AMD EPYC).", "RPBE single points on 5 structures in our DFT code, with a search for lower electronic states (200 atoms): 206 s on 16 vCPUs (Intel Xeon).", "HSE06-D3(BJ) single points on 5 structures in our DFT code, with a search for lower electronic states (200 atoms): 69 s on one H100.", "ωB97M-V single points on 5 structures in our DFT code, with a search for lower electronic states (200 atoms): 141 s on one H100.", "r²SCAN+rVV10 force constants by finite differences in our DFT code, 6 runs (190 to 200 atoms): 773 to 2,900 s each on 16 vCPUs (AMD EPYC, Intel Xeon).", "r²SCAN+rVV10 force constants by finite differences in our DFT code, 2 runs (4 to 10 atoms): 47 to 221 s each on 8 vCPUs (AMD EPYC)."]}